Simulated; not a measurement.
{"formula": "BiPdTe", "space_group": "Pmn2_1", "property": "optical response and colour of a metal", "method": {"name": "r²SCAN+rVV10", "program": "dft", "known_error": "In our tests on 21 metals, its reflectance near 633 nm missed the measured one by 4 percentage points in the median, but by 19 to 28 in copper, TiN and AuAl₂, and in an earlier test by 38 in VN."}, "notes": ["The spectrum is that of independent particles, without local fields or spin–orbit coupling. The free electrons' damping isn't calculated, but taken as 0.1 eV. The transitions between bands are smeared by 0.1 eV, and their lifetimes, which would smooth peaks and dips, are left out.", "A reflectance is a flat surface's at normal incidence, and the colour is that of its mirror reflection in daylight. They and ε are means over polarisations. The film is free-standing and has that mean ε, and the sunlight is AM1.5G. The sphere is far smaller than the wavelength, and a value for a range is a mean over photon energy.", "The lowest plasmon is taken as the first energy at which ε₁ rises through zero with an ε₂ under 2, or under 5 if that zero is sharp. The strongest peak of energy loss can lie far higher. Over 8 eV ε₁ often grazes zero, so the plasmon can be many eV wide, and another zero could have counted. Its energy hasn't been tested against measurement."], "structure": {"cell": {"a": 4.22, "b": 5.5, "c": 6.698}, "sites": [["Bi", "2a", 0, 0.026, 0], ["Pd", "2a", 0, 0.2597, 0.3652], ["Te", "2a", 0, 0.4631, 0.7324]], "relaxed_in": "r²SCAN+rVV10", "starting_structure": "a calculated one from the Alexandria database"}, "values": {"unscreened_plasma_energy_of_free_electrons_eV": 4.39, "least_unscreened_plasma_energy_over_polarisations_eV": 4.12, "polarisation_of_plasmon_and_onset": "along c", "lowest_plasmon_eV": 16.23, "interband_onset_eV": null, "reflectance_percent": {"450 nm": 58, "550 nm": 60, "633 nm": 57, "650 nm": 58}, "permittivity_at_633_nm": {"ε1": 0.27, "ε2": 25}, "interband_ε2": {"0.5 eV": 35, "0.75 eV": 31, "1 eV": 23, "1.25 eV": 27, "1.5 eV": 27, "2 eV": 25, "3 eV": 13, "5 eV": 5.6}, "colour_CIELAB": {"L*": 81, "a*": -1, "b*": 2, "C*": 2}, "sunlight_absorbed_by_an_opaque_piece_percent": 41, "daylight_through_a_10_nm_film_percent": 19, "width_of_hyperbolic_range_eV": 0.0, "absorption_of_a_small_sphere_in_water_um2_per_um3": {"400 to 700 nm": 15, "700 to 1350 nm": 4.9}, "mean_interband_ε2_from_800_to_2500_nm": 29}, "ground_state": {"method": "r²SCAN+rVV10", "program": "dft", "energy_above_hull_meV_per_atom": 19, "magnetic_order": "none"}, "notes_on_the_results": {"notes": ["The free electrons' plasma energy is 4.39 eV (4.1 along a, 4.2 along b and 4.9 along c). The plasmon is given for light polarised along c, where the crystal conducts best. That polarisation's ε₁ first rises through zero at 1.12 eV, but with an ε₂ of 21 that is too damped to count as a plasmon. The lowest zero that is sharp, or has little loss, is the plasmon at 16.23 eV.", "Up to 8 eV, the mean ε₂ of the transitions between bands has local peaks of 40 at 0.6 eV, 28 at 1.6 eV and 6.4 at 6.3 eV. For light polarised along c, the ε₂ of the transitions between bands is already over 1 at 0.3 eV, the lowest energy that is looked at, so no onset is given. A clear window, in which it stays under 1 just above the plasmon, is looked for only where the plasmon lies under 5 eV.", "At 633 nm, by axis, ε is −4.3 + 23i along a, 5.6 + 26i along b and −0.50 + 26i along c. Depending on the polarisation, it reflects 59% along a, 55% along b and 58% along c, a contrast of 5 points by the unrounded values.", "The absorption of a small sphere of it in water has no strong, clear peak between 0.5 and 5 eV, but rises to 79 μm² per μm³ by 5 eV. The sphere's plasmon needs ε₁ near −3.5 and a small ε₂.", "From 4.65 eV to 6.39 eV, ε₁ is negative for one polarisation and positive for another, and that is the widest of several such stretches. But to count as hyperbolic it has to be larger in size than ε₂ in both, and no such range is 0.05 eV wide. Within that stretch it comes nearest at 5.88 eV, where ε is 1.6 + 5.3i along a, −2.3 + 5.7i along b and 0.25 + 5.3i along c.", "The remaining notes are on the crystal's structure and ground state.", "The crystal lies 19 meV per atom above another structure of this formula, one from the Materials Project in space group P2_13."]}, "run_times": {"this_property": ["r²SCAN+rVV10 single point with independent-particle optics (6 atoms, 400 k-points, 200-point k-mesh for the optics, 104 bands, k·p interpolation between the k-points): 87 s on 4 vCPUs (AMD EPYC)."]}}